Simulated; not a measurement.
{"formula": "RbPbMn2Cl8", "space_group": "P-3", "property": "relaxed structure and formation energy", "method": {"name": "r²SCAN+U+rVV10 (U = 1.7 eV on Mn)", "program": "dft", "known_error": "On oxides and halides with a U in our tests, it missed measured formation enthalpies by 0.03 eV per atom and volumes by 2% on average. Its competing phases and elements may have used any of our builds. Put on one zero, their energies agreed within 0.13 meV per atom in nine of ten, but about one magnetic run in fifty ended in another state."}, "notes": ["A learned potential took the relaxation's first steps, and DFT finished it. No distortion of lower symmetry was looked for, except any that an order of spins or orbitals brings, so the crystal may be unstable against one.", "The values with spin–orbit coupling rest on a further run, with no atom moved and the spins started along c. All the others leave it out. In our tests on four compounds of Pb, formation energies lay 0.12 eV per atom below measured enthalpies on average without the coupling, and 0.03 below with it.", "The hull is built from a list of measured and predicted phases of these elements, in the same method. Most of those were relaxed by a learned potential and then loosely by DFT, which in a few left the potential's cell as it was.", "The energies of the metals with a U, and of O₂, F₂ and Cl₂, each have a shift that is fitted to measured formation enthalpies.", "A label such as Cl1 counts that element's sites, in the structure's order.", "The formation energy is relative to bcc Rb, fcc Pb, Mn's fitted energy and Cl₂'s fitted energy.", "Our list of phases has no other structure of this formula, so none was compared.", "In our tests on five chlorides and bromides, the gap in r²SCAN with a U was up to 1.5 eV too narrow.", "r²SCAN+U+rVV10 can choose the wrong magnetic order, or give one to a crystal that really has none."], "caution": "Some of these results are doubtful; see the notes after them.", "structure": {"cell": {"a": 6.458, "c": 9.37}, "sites": [["Rb", "1a", 0, 0, 0], ["Pb", "1b", 0, 0, 0.5], ["Mn", "2d", "1/3", "2/3", 0.2419], ["Cl", "2d", "1/3", "2/3", -0.0012], ["Cl", "6g", -0.0186, 0.3235, 0.3194]], "relaxed_in": "r²SCAN+U+rVV10 (U = 1.7 eV on Mn)", "before_relaxation": {"source": "a calculated one from the Alexandria database", "space_group": "P-3", "cell": {"a": 6.772, "c": 9.744}, "sites": [["Rb", "1a", 0, 0, 0], ["Pb", "1b", 0, 0, 0.5], ["Mn", "2d", "1/3", "2/3", 0.2476], ["Cl", "2d", "1/3", "2/3", 0.0196], ["Cl", "6g", 0.0094, 0.3345, 0.3124]]}}, "values": {"formation_energy_eV_per_atom": -1.465, "energy_above_hull_meV_per_atom": 123, "band_gap_eV": 0.21, "gap_is_direct": false, "least_direct_gap_eV": 0.28, "density_g_per_cm3": 3.37, "volume_Å3_per_atom": 28.2, "magnetic_order": "ferromagnetic", "kind_of_order_is_decided_in_this_method": true, "net_moment_μB_per_formula_unit": 9.0, "formation_energy_with_spin_orbit_eV_per_atom": -1.441, "band_gap_with_spin_orbit_eV": 0.23, "dimensions_of_bonding": 3, "is_polar": false, "nearest_neighbours_Å": {"Mn–Cl": 2.28, "Pb–Cl": 2.74, "Rb–Cl": 3.69}, "neighbours": {"Rb": "12 Cl (6 at 3.69 and 6 at 3.73 Å) [RbCl₁₂ cuboctahedron]", "Pb": "6 Cl at 2.74 Å [PbCl₆ octahedron, angles 86 to 94°]", "Mn": "4 Cl (1 at 2.28 and 3 at 2.36 Å) [MnCl₄ tetrahedron]", "Cl1": "1 Mn at 2.28 Å and 3 Rb at 3.73 Å", "Cl2": "1 Mn at 2.36 Å, 1 Pb at 2.74 Å (Mn–Cl–Pb 121°) and 1 Rb at 3.69 Å"}, "lowest_mixture_of_other_formulas": [{"formula": "MnCl2", "space_group": "R-3m", "share_of_atoms": 0.375, "formation_energy_eV_per_atom": -1.635, "structure_is_from": "the Materials Project"}, {"formula": "Rb2MnCl6", "space_group": "Fm-3m", "share_of_atoms": 0.375, "formation_energy_eV_per_atom": -1.671, "structure_is_from": "the Materials Project"}, {"formula": "PbCl2", "space_group": "Pnma", "share_of_atoms": 0.25, "formation_energy_eV_per_atom": -1.389, "structure_is_from": "the Materials Project"}], "energy_above_that_mixture_meV_per_atom": 123}, "notes_on_the_results": {"notes": ["Through its 6 Cl, Pb shares corners with 6 Mn. Through its 4 Cl, Mn shares corners with 3 Pb. That count leaves out Rb.", "Occupations of the d shells' natural orbitals, out of 1 for each spin, with U = 1.7 eV on Mn: Mn, majority 1.00 × 2, 0.98 × 2, 0.96 and minority 0.10, 0.08 × 2, 0.04 × 2.", "The electrons with a U may settle in several states, and this is the lowest that a search found in this cell.", "The band gap is indirect, from a point near k = (0.67, −0.33, 0.47) to Γ. Both edges of the gap belong to the majority spin. The least direct gap within one spin lies at a point near k = (0.67, −0.33, 0.33). Here k is in the reciprocal axes of the conventional cell.", "Spin–orbit coupling changes the gap by at most a third, and on average narrows the direct gaps by under a third of the least one, so the bands are taken not to be inverted by it."]}, "run_times": {"relaxation_and_ground_state": ["The learned potential PET-OMat, first guess at the structure, which DFT may not use (12 atoms): 14 s on 4 vCPUs (AMD EPYC).", "r²SCAN+U+rVV10 single point, 6 runs (12 atoms, spin-polarised): from 11 s (18 k-points, light settings) to 27 s (24 k-points) on 4 vCPUs (Intel Xeon), summing to 1.9 min.", "r²SCAN+U+rVV10 single point, 8 runs (spin-polarised): from 7 s (24 atoms, 18 k-points, light settings) to 46 s (24 atoms, 32 k-points, light settings) on 16 vCPUs, summing to 2.1 min.", "r²SCAN+U+rVV10 search for the lowest filling of the orbitals, 2 runs (12 atoms, 9 k-points, spin-polarised, light settings): 22 to 31 s each on 4 vCPUs (Intel Xeon).", "r²SCAN+U+rVV10 relaxation, 3 runs (spin-polarised): from 16 s (12 atoms, 150 k-points, 2 steps) to 66 s (24 atoms, 75 k-points, 4 steps) on 16 vCPUs (Intel Xeon), summing to 2.2 min.", "r²SCAN+U+rVV10 single point with band energies, 3 runs (12 atoms, spin-polarised): from 10 s (150 k-points, bands at 25 k-points) to 37 s (150 k-points, bands at 91 k-points) on 16 vCPUs (Intel Xeon), summing to 59 s.", "r²SCAN+U+rVV10+SOC single point with band energies, 2 runs (12 atoms, 36 k-points): 21 s (with a search for the band edges over many further k-points) and 25 s (bands at 17 k-points) on 16 vCPUs (Intel Xeon).", "Together these used 1.8 vCPU-hours."]}}